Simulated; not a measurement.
{"material": "amorphous Ti₀.₇Si₀.₃O₂ on InAlAs₂", "family": "amorphous insulators on silicon, germanium and other cubic channels", "design": {"channel": "InAlAs2", "host": "Ti", "guest": "Si", "share": 0.3, "nitrogen": 0}, "what": "band alignment of amorphous Ti₀.₇Si₀.₃O₂ and InAlAs₂(001), as the mean of 10 stacks", "method": "A stack is periodic, with two abrupt interfaces on InAlAs₂(001), and has no native oxide, interlayer or hydrogen. No fixed charge is added. Both of the channel's faces end in Al and In. The insulator has just enough extra anions to take the electrons of the faces' cut bonds. The channel is an unstrained, ordered cell of eight atoms, and not a random alloy. The insulator was melted and quenched between the faces by the learned potential PET-MAD, with every mass set to 25 u, under restraints that keep the channel whole, its back bonds free of anions, the anions apart and the film unpolarised. Then r²SCAN relaxed it for up to about eight steps at one k-point, with the channel's inner planes held, and lined up the two sides by the potentials at their atoms. The insulator's edges are medians over 6 cells of the glass alone, which PET-MAD quenched and r²SCAN relaxed. They are from PBE0 with 1/ε∞ of exact exchange, in one snapshot of PET-MAD's zero-point and 300 K vibrations. The channel's edges are HSE06's at r²SCAN's lattice, with the valence edge raised as spin–orbit coupling raises r²SCAN's. The code is our DFT code, but for the channel's lattice and spin–orbit shift and the glass's ε∞, which are VASP's. VASP is version 6.6.1, in our patched build r9 for the channel, and our patched build r10 for the permittivity. Stacks and cells of the glass are tested by their structures, with limits of our own, and those that fail are left out of the means. A stack fails if no chain of bonds leads through its insulator, if it holds a molecule of N₂, or if it partly crystallised. A cell of the glass fails for either of the last two reasons, and also counts as partly crystallised if neighbouring cations' bond-order vectors q₆ overlap by over 0.5 on average. One with a bond between two anions is also run in r²SCAN on 2×2×2 k-points, and fails unless it has a gap of at least 0.5 eV there. Any that fail several tests are counted under only one. The method's own check against measurements was made without these tests. In 5 of the 6 cells of the glass that count, the conduction edge passes over a different number of empty levels in the snapshot than at rest, so its shift with the vibrations is partly a change of level. PET-MAD gives forces in two ways, as the gradient of its energy and by a quicker direct prediction, which needn't agree with it. The glass alone was quenched with the gradient. The stacks, and the glasses in the method's own check against measurements, were quenched with the direct forces. On average, the middles of the stacks' films are 103% as dense as the glass. The optical permittivity is from r²SCAN in VASP.", "check_against_measurements": {"summary": "This method failed its check, against internal photoemission from one group on 12 channels and photoemission from seven groups on silicon. Between channels, a change in the insulator's conduction edge over the channel's valence edge was 0.68 eV off (root mean square), where 0.5 was allowed and predicting no change gives 0.70. A change of insulator was 0.69 eV off for electrons, against 0.64, and 0.87 for holes, against 0.92. Without silica, both were about twice as far off as predicting no change. Against internal photoemission, the conduction edges of insulators other than silica lay 0.5 eV too low on silicon, on average, and 0.5 eV too high on germanium. Barriers for holes were 0.7 eV too high on average, and Al₂O₃'s and HfO₂'s on silicon 0.9 to 2.3 eV too high. Nine of the alloy channels weren't compared, SiGe among them. The channel's gap, which the barrier for electrons subtracts, is unchecked, as are the density, the permittivity and the bonds.", "properties": {}}, "caveats": ["The potential feels no long-range field, and it sets where the ions near the interface end up, and so the interface's dipole. Melting eight pairs again in r²SCAN moved their mean barriers by up to 0.7 eV, and the standard errors leave that out.", "A stack has a gap if r²SCAN gives it over 0.3 eV at its one k-point. The others are averaged in, and the mean is unsound if they are the majority.", "By our own rule, a cell is partly crystallised if its cations' strongest Bragg peak is over half a perfect crystal's. Glassy ones have 0.15 to 0.4 of it, and some lie between.", "The hybrid's gaps of these glasses can miss those of real films by about 2 eV either way. Silica's is 9.9 eV against a measured 8.9 (Afanas'ev and Stesmans, 2000)."], "percent_of_stacks_with_a_gap": 100.0, "channel_gap_ev": 1.361, "values": {"electron_barrier_ev": 0.943, "hole_barrier_ev": 3.667, "insulator_gap_ev": 5.971, "density_g_cm3": 2.544, "optical_permittivity": 3.26}, "standard_errors_of_sampling": {"electron_barrier_ev": 0.138, "hole_barrier_ev": 0.13, "insulator_gap_ev": 0.158, "density_g_cm3": 0.046, "optical_permittivity": 0.069}, "standard_deviation_between_stacks_ev": 0.338, "with_the_glass_edges_from": {"r2scan": {"electron_barrier_ev": -0.082, "hole_barrier_ev": 2.436}, "hse06": {"electron_barrier_ev": 0.406, "hole_barrier_ev": 3.137}, "dielectric_dependent_pbe0_at_rest": {"electron_barrier_ev": 0.987, "hole_barrier_ev": 3.906}}, "tests_of_the_structures": {"stacks": {"calculated": 10, "passed": 10}, "cells_of_the_glass": {"calculated": 6, "passed": 6}}, "definitions": "The barrier for holes is the channel's valence edge less the insulator's, and that for electrons is the insulator's conduction edge less the channel's. By our own rule, the glass's valence edge passes over one filled level for every 20 anions, which in oxides usually puts it 0.2 to 0.7 eV under the highest, and with nitrogen can put it further. Its conduction edge passes over up to as many empty levels that are spread over fewer than ten atoms.", "run_times": ["r²SCAN and HSE06 on the channel's crystal in our DFT code (8 atoms): 322 s on 16 vCPUs (Intel Xeon).", "melt and quench of the insulator on the channel with PET-MAD, 10 runs (250 atoms): 665 to 2,977 s each on 16 vCPUs (AMD EPYC, Intel Xeon).", "r²SCAN relaxation of the stack in our DFT code, 10 runs (250 atoms): 241 to 758 s each on 16 vCPUs (AMD EPYC, Intel Xeon).", "melt, quench and vibrations of the glass with PET-MAD, on its energy's gradient, 6 runs (108 atoms): 2,874 to 3,163 s each on 4 vCPUs (Intel Xeon).", "r²SCAN relaxation of the glass in our DFT code, 6 runs (108 atoms): 190 to 304 s each on 16 vCPUs (AMD EPYC).", "levels of the glass in our DFT code, once with HSE06 and twice with dielectric-dependent PBE0, 6 runs (108 atoms): 334 to 1,108 s each on 16 vCPUs (AMD EPYC, Intel Xeon)."]}